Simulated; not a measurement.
{"formula": "Mg6PdSn2", "space_group": "P-62m", "property": "electric field gradients and quadrupole couplings", "method": {"name": "r²SCAN", "program": "our DFT code", "known_error": "In our tests on 74 crystals, 83 quadrupole couplings of various elements lay typically 10% from the measured ones, and within 25% four times in five, though small ones can be far off."}, "notes": ["The gradients are for atoms at rest. Vzz is the tensor's principal value of largest size. A coupling is the size of eQVzz/h, for the isotope's tabulated quadrupole moment Q (Stone, IAEA, INDC(NDS)-0833, 2021). A site's number counts its element's sites in the structure's order.", "Spin–orbit coupling is left out, which can move the gradients at and beside Sn. In our tests it moved some heavy elements' by next to nothing, and Bi's in Bi₂Se₃ by over half.", "The gradient at Pd is what is left of large parts that cancel. In our repeats of gradients over 0.3 × 10²¹ V/m² that passed our other checks, our DFT code's and VASP's sizes differed by over a quarter at 3 of 36 sites of Pd and 12 of 55 of Pt."], "caution": "Some of these results are doubtful; see the notes after them.", "values": {"sites": {"Mg1": {"Vzz_1e21_V_per_m2": -0.76, "asymmetry": 0.66, "Vzz_axis": "at right angles to c (towards a neighbouring Pd)", "isotope": "25Mg", "quadrupole_coupling_size_MHz": 3.63, "highest_NQR_line_MHz": 1.02}, "Mg2": {"Vzz_1e21_V_per_m2": 0.48, "asymmetry": 0.33, "Vzz_axis": "at right angles to c", "isotope": "25Mg", "quadrupole_coupling_size_MHz": 2.32, "highest_NQR_line_MHz": 0.682}, "Pd": {"Vzz_1e21_V_per_m2": 3.53, "asymmetry": 0.0, "isotope": "105Pd", "quadrupole_coupling_size_MHz": 56.3, "highest_NQR_line_MHz": 16.9}, "Sn": {"Vzz_1e21_V_per_m2": 21.5, "asymmetry": 0.0}}}, "structure": {"cell": {"a": 7.951, "c": 3.505}, "sites": [["Mg", "3f", 0.3644, 0, 0], ["Mg", "3g", 0.7468, 0, 0.5], ["Pd", "1a", 0, 0, 0], ["Sn", "2d", "1/3", "2/3", 0.5]], "relaxed_in": "r²SCAN", "starting_structure": "a calculated one from the Open Quantum Materials Database"}, "ground_state": {"method": "r²SCAN", "program": "our DFT code", "energy_above_hull_meV_per_atom": 43, "magnetic_order": "none"}, "notes_on_the_results": {"notes": ["At Pd and Sn, a coarser mesh of k-points may change the gradient by up to a quarter, or by 0.04 × 10²¹ V/m² where it is small."]}, "run_times": {"this_property": ["Our DFT code, r²SCAN single point with electric field gradients (9 atoms, 2,783 k-points): 20 s on 16 vCPUs (AMD EPYC).", "Our DFT code, r²SCAN single point with electric field gradients (9 atoms, 1,152 k-points): 38 s on 4 vCPUs (AMD EPYC).", "Together these used 7.9 vCPU-minutes."]}}